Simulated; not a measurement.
{"formula": "TiCoGa", "space_group": "P-62m", "property": "relaxed structure and formation energy", "method": {"name": "r²SCAN", "program": "dft", "known_error": "On magnetic metals in our tests, it missed measured formation enthalpies by 0.08 eV per atom and volumes by 2% on average. Its competing phases and elements may have used any of our builds. Put on one zero, their energies agreed within 0.13 meV per atom in nine of ten, but about one magnetic run in fifty ended in another state."}, "notes": ["A learned potential took the relaxation's first steps, and DFT finished it. No distortion of lower symmetry was looked for, except any that an order of spins or orbitals brings, so the crystal may be unstable against one.", "The hull is built from a list of measured and predicted phases of these elements, in the same method. Most of those were relaxed by a learned potential and then loosely by DFT, which in a few left the potential's cell as it was.", "In our tests the cohesive energies of 22 transition metals missed by 0.4 eV per atom on average, and a compound carries its elements' errors in proportion.", "The states at the Fermi level are averaged over about 0.1 eV.", "A label such as Co1 counts that element's sites, in the structure's order.", "The formation energy is relative to ω-Ti (lower in r²SCAN than its usual form), ferromagnetic fcc Co (lower in r²SCAN than its usual form) and α-Ga.", "Our list of phases has no other structure of this formula, so none was compared.", "r²SCAN puts the magnetic metals Cr, Fe and Co too low in energy beside many of their compounds, so one that has been made can seem unstable, most of all where that element is among its competing phases. In our tests, the formation energies of CoSb, Co₂P, Zr₂Co, HfCo₂, FeGe, FeSi and Cr₃Si lay about 0.1 to 0.2 eV per atom above measured ones, but those of Pt's alloys with Cr or Fe (CrPt₃, FePt, FePt₃ and Fe₃Pt) lay about as far below.", "r²SCAN can give a metal moments that are too large, or that the real one lacks, and can choose the wrong order."], "caution": "Some of these results are doubtful; see the notes after them.", "values": {"formation_energy_eV_per_atom": -0.468, "energy_above_hull_meV_per_atom": 47, "cohesive_energy_eV_per_atom": 4.55, "band_gap_eV": 0.0, "states_at_fermi_level_per_eV_per_atom": 0.51, "unenhanced_sommerfeld_coefficient_mJ_per_K2_per_mol_of_atoms": 1.19, "density_g_per_cm3": 7.27, "volume_Å3_per_atom": 13.44, "magnetic_order": "ferrimagnetic", "kind_of_order_is_decided_in_this_method": false, "net_moment_μB_per_formula_unit": 0.11, "dimensions_of_bonding": 3, "is_polar": false, "nearest_neighbours_Å": {"Co–Ga": 2.43, "Ti–Co": 2.59}, "neighbours": {"Ti": "5 Co (4 at 2.59 and 1 at 2.66 Å), 6 Ga (2 at 2.73 and 4 at 2.80 Å) and 2 Ti at 2.96 Å", "Co1": "6 Ga at 2.43 Å and 3 Ti at 2.66 Å", "Co2": "3 Ga at 2.49 Å, 6 Ti at 2.59 Å and 2 Co at 2.96 Å", "Ga": "4 Co (2 at 2.43 and 2 at 2.49 Å), 6 Ti (2 at 2.73 and 4 at 2.80 Å) and 2 Ga at 2.96 Å"}, "lowest_mixture_of_other_formulas": [{"formula": "Co2TiGa", "space_group": "Fm-3m", "share_of_atoms": 0.667, "formation_energy_eV_per_atom": -0.509, "structure_is_from": "the Materials Project"}, {"formula": "TiGa", "space_group": "P4/mmm", "share_of_atoms": 0.333, "formation_energy_eV_per_atom": -0.527, "structure_is_from": "the Materials Project"}], "energy_above_that_mixture_meV_per_atom": 47}, "structure": {"cell": {"a": 6.871, "c": 2.958}, "sites": [["Ti", "3f", 0.3864, 0, 0], ["Co", "1a", 0, 0, 0], ["Co", "2d", "1/3", "2/3", 0.5], ["Ga", "3g", 0.7199, 0, 0.5]], "relaxed_in": "r²SCAN", "before_relaxation": {"source": "a calculated one from the Alexandria database", "space_group": "P-62m", "cell": {"a": 6.931, "c": 2.945}, "sites": [["Ti", "3f", 0.3855, 0, 0], ["Co", "1a", 0, 0, 0], ["Co", "2d", "1/3", "2/3", 0.5], ["Ga", "3g", 0.7174, 0, 0.5]]}}, "notes_on_the_results": {"notes": ["The relaxed crystal is itself among the listed phases, one built by analogy with a form of TiNiGa.", "The magnetic order is undecided, since most of the net moment is that of Co spins, alone or in chains or layers, on which the other spins' couplings largely cancel, and no order was obtained that differs only in that these alternate."]}, "run_times": {"relaxation_and_ground_state": ["The learned potential PET-OMat, first guess at the structure, which DFT may not use (9 atoms): 9 s on 4 vCPUs (AMD EPYC).", "r²SCAN single point, 15 runs (9 atoms): from 14 s (468 k-points, light settings) to 65 s (833 k-points, spin-polarised) on 4 vCPUs (AMD EPYC), summing to 9.8 min.", "r²SCAN single point, 9 runs (spin-polarised): from 15 s (9 atoms, 833 k-points) to 75 s (18 atoms, 324 k-points, light settings) on 16 vCPUs (AMD EPYC), summing to 4.9 min.", "r²SCAN relaxation, 5 runs (spin-polarised): from 21 s (9 atoms, 468 k-points, 5 steps) to 2.2 min (18 atoms, 180 k-points, 6 steps) on 16 vCPUs (AMD EPYC), summing to 4.4 min.", "r²SCAN single point with band energies (9 atoms, 833 k-points, bands at 228 k-points, spin-polarised): 31 s on 16 vCPUs (AMD EPYC).", "Together these used 3.3 vCPU-hours."]}}